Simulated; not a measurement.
{"formula": "Sc3TiCo2", "space_group": "Cmcm", "property": "relaxed structure and formation energy", "method": {"name": "r²SCAN", "program": "dft", "known_error": "On magnetic metals in our tests, it missed measured formation enthalpies by 0.08 eV per atom and volumes by 2% on average. Its competing phases and elements may have used any of our builds. Put on one zero, their energies agreed within 0.13 meV per atom in nine of ten, but about one magnetic run in fifty ended in another state."}, "notes": ["A learned potential took the relaxation's first steps, and DFT finished it. No distortion of lower symmetry was looked for, except any that an order of spins or orbitals brings, so the crystal may be unstable against one.", "The hull is built from a list of measured and predicted phases of these elements, in the same method. Most of those were relaxed by a learned potential and then loosely by DFT, which in a few left the potential's cell as it was.", "In our tests the cohesive energies of 22 transition metals missed by 0.4 eV per atom on average, and a compound carries its elements' errors in proportion.", "The states at the Fermi level are averaged over about 0.1 eV.", "A label such as Sc1 counts that element's sites, in the structure's order.", "The formation energy is relative to hcp Sc (ferromagnetic in r²SCAN, unlike the real metal; the moments lower that metal by about 40 meV per Sc atom), ω-Ti (lower in r²SCAN than its usual form) and ferromagnetic fcc Co (lower in r²SCAN than its usual form).", "Our list of phases has no other structure of this formula, so none was compared.", "r²SCAN puts the magnetic metals Cr, Fe and Co too low in energy beside many of their compounds, so one that has been made can seem unstable, most of all where that element is among its competing phases. In our tests, the formation energies of CoSb, Co₂P, Zr₂Co, HfCo₂, FeGe, FeSi and Cr₃Si lay about 0.1 to 0.2 eV per atom above measured ones, but those of Pt's alloys with Cr or Fe (CrPt₃, FePt, FePt₃ and Fe₃Pt) lay about as far below.", "r²SCAN can give a metal moments that are too large, or that the real one lacks, and can choose the wrong order."], "structure": {"cell": {"a": 8.635, "b": 8.838, "c": 5.549}, "sites": [["Sc", "4c", 0, 0.0809, 0.25], ["Sc", "8g", 0.1799, 0.7529, 0.25], ["Ti", "4c", 0, 0.4391, 0.25], ["Co", "8e", 0.2648, 0, 0]], "relaxed_in": "r²SCAN", "before_relaxation": {"source": "a calculated one from the Alexandria database", "space_group": "Cmcm", "cell": {"a": 8.504, "b": 8.99, "c": 5.534}, "sites": [["Sc", "4c", 0, 0.0822, 0.25], ["Sc", "8g", 0.1782, 0.7539, 0.25], ["Ti", "4c", 0, 0.4394, 0.25], ["Co", "8e", 0.2659, 0, 0]]}}, "values": {"formation_energy_eV_per_atom": -0.134, "energy_above_hull_meV_per_atom": 117, "cohesive_energy_eV_per_atom": 4.5, "band_gap_eV": 0.0, "states_at_fermi_level_per_eV_per_atom": 0.66, "unenhanced_sommerfeld_coefficient_mJ_per_K2_per_mol_of_atoms": 1.55, "density_g_per_cm3": 4.71, "volume_Å3_per_atom": 17.64, "magnetic_order": "ferrimagnetic", "kind_of_order_is_decided_in_this_method": true, "net_moment_μB_per_formula_unit": 1.88, "dimensions_of_bonding": 3, "is_polar": false, "nearest_neighbours_Å": {"Ti–Co": 2.52, "Sc–Co": 2.67}, "neighbours": {"Sc1": "4 Co at 2.77 Å, 10 Sc at 3.12 to 3.50 Å and 1 Ti at 3.17 Å", "Sc2": "4 Co (2 at 2.67 and 2 at 2.69 Å), 7 Sc at 3.03 to 3.50 Å and 2 Ti at 3.18 and 3.22 Å", "Ti": "4 Co at 2.52 Å, 2 Ti at 2.98 Å and 5 Sc (1 at 3.17, 2 at 3.18 and 2 at 3.22 Å)", "Co": "2 Ti at 2.52 Å, 6 Sc (2 at 2.67, 2 at 2.69 and 2 at 2.77 Å) and 2 Co at 2.77 Å"}, "lowest_mixture_of_other_formulas": [{"formula": "ScTiCo2", "space_group": "P4/mmm", "share_of_atoms": 0.667, "formation_energy_eV_per_atom": -0.377, "structure_is_from": "OQMD"}, {"formula": "Sc", "share_of_atoms": 0.333}], "energy_above_that_mixture_meV_per_atom": 117}, "run_times": {"relaxation_and_ground_state": ["The learned potential PET-OMat, first guess at the structure, which DFT may not use (12 atoms): 7 s on 4 vCPUs (Intel Xeon).", "r²SCAN single point, 2 runs (12 atoms, 48 k-points, spin-polarised): 54 s to 2.1 min each on 4 vCPUs (AMD EPYC).", "r²SCAN single point, 11 runs (spin-polarised, light settings): from 26 s (12 atoms, 240 k-points) to 4.8 min (24 atoms, 128 k-points) on 16 vCPUs (AMD EPYC), summing to 19 min.", "r²SCAN relaxation, 4 runs: from 16 s (12 atoms, 180 k-points, spin-polarised, 2 steps) to 1.8 min (24 atoms, 100 k-points, spin-polarised, 8 steps) on 16 vCPUs (AMD EPYC), summing to 2.9 min.", "r²SCAN single point, 3 runs (12 atoms, light settings): from 14 s (250 k-points) to 18 s (256 k-points) on 4 vCPUs, summing to 48 s.", "r²SCAN single point, 22 runs: from 11 s (12 atoms, 200 k-points, spin-polarised, light settings) to 1.7 min (24 atoms, 128 k-points, spin-polarised, light settings) on 16 vCPUs (AMD EPYC), summing to 14 min.", "r²SCAN single point with band energies (12 atoms, 448 k-points, bands at 188 k-points, spin-polarised): 33 s on 16 vCPUs (AMD EPYC).", "Together these used 10 vCPU-hours."]}}